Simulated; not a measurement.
{"formula": "Nb2AlC", "space_group": "P6_3/mmc", "property": "the optical frequencies, with the atoms that move in each", "method": {"name": "lattice dynamics at Γ, starting from the crystal as relaxed in LAK", "program": "VASP 6.6.1", "run_in": "LAK", "as_run": ["VASP calculated the vibrations at Γ from displacements in LAK, for the relaxed crystal."], "in_general": "The harmonic frequencies at the zone centre of the primitive cell are calculated in the ground state's own method and magnetic order, for a metal or an insulator. They leave out the longitudinal shift, anharmonicity and the rest of the zone, so they can't show that a crystal is stable. Against 15 or more crystals' measurements, r²SCAN's and HSE06's highest frequency was typically 2 or 3% off, more if soft. Our DFT code gives the force constants, or VASP the forces on displaced atoms, from which our own scripts take them. The scripts impose the crystal's symmetry and the acoustic sum rule, and find the modes."}, "notes": ["VASP calculated the vibrations at Γ from displacements in LAK, for the relaxed crystal."], "structure": {"cell": {"a": 3.126, "c": 14.034}, "sites": [["Nb", "4f", "1/3", "2/3", 0.5896], ["Al", "2c", "1/3", "2/3", 0.25], ["C", "2a", 0, 0, 0]], "relaxed_in": "LAK", "starting_structure": "a calculated one from the Materials Project"}, "values": {"lowest_optical_vibration_at_Γ_in_cm⁻¹": 86, "highest_vibration_at_Γ_without_the_longitudinal_shift_in_cm⁻¹": 619}, "notes_on_the_results": {"notes": ["Optical vibrations at Γ in cm⁻¹, each with the element that has the largest share of its kinetic energy: 86 (×2, 94% Nb), 125 (95% Nb), 141 (×2, 61% Nb), 172 (×2, 100% Nb), 189 (×2, 88% Al), 197 (×2, 61% Al), 219 (82% Nb), 258 (100% Nb), 339 (82% Al), 353 (88% Al), 596 (94% C), 598 (95% C), 619 (×2, 94% C), 619 (×2, 94% C).", "Each element's frequency in cm⁻¹, if one of its atoms moved in every primitive cell, all in step, with the other atoms held, as a root mean square over sites and directions: Nb 186, Al 238 and C 595. That leaves out the forces between an atom and its own copies, the nearest 3.1 Å away, so an atom that moved alone could be far faster. The root mean square of all the frequencies at Γ, with the three acoustic ones as zero, is 346 cm⁻¹."]}, "run_times": {"this_calculation": ["VASP, LAK forces in one displaced cell for Γ phonons, 5 runs (8 atoms, 1,024 k-points): 4.2 to 41 min each on 16 vCPUs (AMD EPYC), summing to 76 min."]}}